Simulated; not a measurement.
{"formula": "CaLaNiO4", "space_group": "I4mm", "property": "band gap", "method": {"name": "HSE06, without phonons or spin–orbit coupling", "program": "dft", "known_error": "In our tests HSE06 and r²SCAN disagreed on which magnets are half-metals, as on Co₂MnSi and Co₂FeSi, and we have no test of one spin's gap against measurement."}, "notes": ["HSE06 exaggerates a metal's splitting of the spins, and can make a half-metal of one that really has no such gap, or no moments.", "The calculation keeps the crystal's symmetry, so it could miss a gap that needs orbitals or charges to order, or atoms to pair.", "The remaining notes are on the crystal's structure and ground state.", "r²SCAN+U can choose the wrong magnetic order, or give one to a crystal that really has none."], "caution": "The crystal's structure or ground state is in some doubt; see the notes after the results.", "values": {"band_gap_eV": 0.0, "gap_of_one_spin_eV": 3.53, "sizes_of_the_largest_moments_within_atomic_spheres_μB": {"Ni": 1.14}}, "structure": {"cell": {"a": 3.784, "c": 12.099}, "sites": [["Ca", "2a", 0, 0, 0], ["La", "2a", 0, 0, 0.2792], ["Ni", "2a", 0, 0, 0.6318], ["O", "2a", 0, 0, 0.469], ["O", "2a", 0, 0, 0.8058], ["O", "4b", 0, 0.5, 0.1365]], "relaxed_in": "r²SCAN+U (U = 2.4 eV on Ni)", "starting_structure": "a calculated one from the Alexandria database"}, "ground_state": {"method": "r²SCAN+U", "program": "dft", "energy_above_hull_meV_per_atom": 38, "band_gap_eV": 0.0, "magnetic_order": "ferromagnetic", "kind_of_order_is_decided_in_this_method": false}, "notes_on_the_results": {"notes": ["It is a half-metal in HSE06: the minority spin has a gap of 3.53 eV, with the Fermi level about 1.7 eV above the gap's lower edge.", "In r²SCAN+U it is a half-metal too.", "The remaining notes are on the crystal's structure and ground state.", "The magnetic order is undecided, since the lowest states are too close to rank with confidence.", "The Ni ions lie on a symmetry axis and, by a rough count from the net moment, may have their d level partly filled, and no run started from a Jahn–Teller distortion that alternates from ion to ion. So r²SCAN+U could have missed a gap that needs such a distortion, or an order of the orbitals or charges.", "The crystal comes out as a metal with its U, which suits insulators: a U favours moments, and an order of charges or orbitals that would open a gap can be missed."]}, "run_times": {"this_property": ["HSE06 single point with band energies, 2 runs (7 atoms, 147 k-points, bands at 6 k-points, spin-polarised): 33 to 35 s each on 16 vCPUs (AMD EPYC).", "PBEsol+U single point, 2 runs (7 atoms, 32 k-points, spin-polarised): 6 s each on 4 vCPUs (AMD EPYC).", "PBEsol+U search for the lowest filling of the orbitals (7 atoms, 32 k-points, spin-polarised, light settings): 32 s on 4 vCPUs (AMD EPYC).", "Together these used 21 vCPU-minutes."]}}